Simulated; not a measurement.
{"formula": "Ni3Ir", "space_group": "Pmmn", "property": "Mössbauer parameters", "of": {"nucleus": "193Ir"}, "method": {"name": "r²SCAN", "program": "dft", "known_error": "These runs use the DFT code's usual PAW data, as the ground state did."}, "notes": ["The hyperfine field rests on the calculated magnetic order, leaves out its orbital and dipolar parts, which can be as large, and isn't given as a value. It has hardly been tested at this nucleus, and may be several times off.", "Spin–orbit coupling is left out, which can move the gradients at and beside Ir. In our tests it moved some heavy elements' by next to nothing, and Bi's in Bi₂Se₃ by over half.", "The gradients are those of the magnetic state, whose order, uneven filling of the orbitals or slight distortion can give a site a gradient or an asymmetry that the structure's symmetry forbids.", "The remaining notes are on the crystal's structure and ground state.", "The magnetic orders were compared without spin–orbit coupling, which is strong on Ir, and can change which is lowest.", "r²SCAN can give a metal moments that are too large, or that the real one lacks, and can choose the wrong order."], "values": {"sites": {"Ir": {"isomer_shift_mm_per_s": 0.71, "quadrupole_splitting_mm_per_s": -0.2, "Vzz_1e21_V_per_m2": -1.22, "asymmetry": 0.63, "Vzz_axis": "along b (towards a neighbouring Ni)", "contact_hyperfine_field_T": null}}}, "structure": {"origin_choice": 2, "cell": {"a": 4.143, "b": 5.095, "c": 4.405}, "sites": [["Ni", "2a", 0.25, 0.25, 0.1669], ["Ni", "4e", 0.25, 0.001, 0.6625], ["Ir", "2b", 0.25, 0.75, 0.1664]], "relaxed_in": "r²SCAN", "starting_structure": "a calculated one from the Alexandria database"}, "ground_state": {"method": "r²SCAN", "program": "dft", "energy_above_hull_meV_per_atom": 36, "magnetic_order": "ferromagnetic"}, "notes_on_the_results": {"notes": ["The parameters are for atoms at rest. Velocities are for the γ ray of 73 keV. The splitting has the sign of eQVzz, for the ground level's tabulated quadrupole moment Q of +751 mb (Stone, IAEA, INDC(NDS)-0833, 2021).", "At Ir, a coarser mesh of k-points changes the quadrupole splitting by 0.01 mm/s.", "At Ir the calculation gives a contact hyperfine field of −60.2 T, counted as positive along the crystal's net spin moment.", "By Löwdin's projections in the DFT code, Ir's d orbitals hold 8.09 electrons, and dxy + dx²−y² − (dxz + dyz)/2 − dz² is −0.03, with z along the axis of Vzz. These counts move charge from anions to cations, so they compare only between sites with like neighbours, and to about 0.03 electron. A positive imbalance makes Vzz more positive, but uneven p orbitals, which aren't counted, often outweigh it.", "The isomer shift is against Ir metal, from the density at the nucleus by a straight line that is fitted to the measured shifts of 7 sites. So few sites make the known error itself unsure, and five of them are complex ions, which we calculated in salts of our own choice.", "The remaining notes are on the crystal's structure and ground state.", "Another structure of this formula, one from Alexandria in space group Pnma, lies 21 meV per atom below the crystal."]}, "run_times": {"this_property": ["r²SCAN single point with electric field gradients (8 atoms, 4,004 k-points, spin-polarised): 2.4 min on 16 vCPUs (Intel Xeon).", "r²SCAN single point with electric field gradients on a coarser k-mesh as a check (8 atoms, 1,980 k-points, spin-polarised): 93 s on 16 vCPUs (Intel Xeon).", "r²SCAN single point (8 atoms, 896 k-points, spin-polarised): 32 s on 16 vCPUs (AMD EPYC).", "Together these used 72 vCPU-minutes."]}}